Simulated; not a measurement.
{"formula": "C12H16N2O3", "space_group": "P-1", "property": "electric field gradients and quadrupole couplings", "method": {"name": "r²SCAN+rVV10", "program": "dft", "known_error": "In our tests on 74 crystals, 83 quadrupole couplings of various elements lay typically 10% from the measured ones, and within 25% four times in five, though small ones can be far off."}, "notes": ["The gradients are for atoms at rest. Vzz is the tensor's principal value of largest size. A coupling is the size of eQVzz/h, for the isotope's tabulated quadrupole moment Q (Stone, IAEA, INDC(NDS)-0833, 2021). A site's number counts its element's sites in the structure's order.", "Our tests had no ²H, and no ¹⁴N in a molecule. Where water or a CH₃, NH₃ or NH₄ group turns, a measured coupling is an average, and can be far smaller.", "The remaining notes are on the crystal's structure and ground state.", "In a crystal of molecules, the gap in r²SCAN+rVV10 was typically 35 to 45% narrower than by G₀W₀ in our tests."], "caution": "Some of these results are doubtful; see the notes after them.", "structure": {"cell": {"a": 5.313, "b": 9.502, "c": 12.146, "alpha": 72.63, "beta": 79.25, "gamma": 76.16}, "sites": [["C", "2i", -0.0094, 0.2006, 0.0577], ["C", "2i", 0.0395, 0.2029, 0.941], ["C", "2i", 0.0495, 0.2771, 0.2284], ["C", "2i", 0.1228, 0.4039, 0.3649], ["C", "2i", 0.1079, 0.8033, 0.3323], ["C", "2i", 0.1224, 0.2784, 0.1018], ["C", "2i", 0.2198, 0.2838, 0.8667], ["C", "2i", 0.2528, 0.8808, 0.3866], ["C", "2i", 0.3042, 0.3578, 0.0277], ["C", "2i", 0.2906, 0.0334, 0.3082], ["C", "2i", 0.3526, 0.3607, 0.9105], ["C", "2i", 0.4548, 0.1072, 0.3542], ["H", "2i", 0.0656, 0.8578, 0.0916], ["H", "2i", 0.0625, 0.1191, 0.7039], ["H", "2i", 0.1529, 0.8605, 0.8848], ["H", "2i", 0.1462, 0.6569, 0.7588], ["H", "2i", 0.0413, 0.7074, 0.3959], ["H", "2i", 0.1478, 0.895, 0.4705], ["H", "2i", 0.2338, 0.7629, 0.2616], ["H", "2i", 0.242, 0.4679, 0.4886], ["H", "2i", 0.2546, 0.2887, 0.7749], ["H", "2i", 0.4081, 0.4168, 0.0623], ["H", "2i", 0.3434, 0.9524, 0.6434], ["H", "2i", 0.3801, 0.0238, 0.2206], ["H", "2i", 0.3676, 0.1202, 0.4407], ["H", "2i", 0.445, 0.8111, 0.4044], ["H", "2i", 0.4959, 0.4226, 0.8534], ["H", "2i", 0.4967, 0.394, 0.3941], ["O", "2i", 0.0367, 0.1288, 0.3001], ["O", "2i", 0.1157, 0.5536, 0.6114], ["O", "2i", 0.4726, 0.2542, 0.2763], ["N", "2i", 0.2185, 0.3432, 0.27], ["N", "2i", 0.3039, 0.4164, 0.4228]], "relaxed_in": "r²SCAN+rVV10", "starting_structure": "a measured one from the Crystallography Open Database"}, "values": {"sites": {"C1": {"Vzz_1e21_V_per_m2": 2.86, "asymmetry": 0.14}, "C2": {"Vzz_1e21_V_per_m2": 3.02, "asymmetry": 0.11}, "C3": {"Vzz_1e21_V_per_m2": -3.82, "asymmetry": 0.84}, "C4": {"Vzz_1e21_V_per_m2": 2.69, "asymmetry": 0.4}, "C5": {"Vzz_1e21_V_per_m2": 0.7, "asymmetry": 0.38}, "C6": {"Vzz_1e21_V_per_m2": 2.39, "asymmetry": 0.65}, "C7": {"Vzz_1e21_V_per_m2": 2.98, "asymmetry": 0.14}, "C8": {"Vzz_1e21_V_per_m2": 0.58, "asymmetry": 0.96}, "C9": {"Vzz_1e21_V_per_m2": 2.92, "asymmetry": 0.08}, "C10": {"Vzz_1e21_V_per_m2": 3.78, "asymmetry": 0.12}, "C11": {"Vzz_1e21_V_per_m2": 2.87, "asymmetry": 0.18}, "C12": {"Vzz_1e21_V_per_m2": 4.31, "asymmetry": 0.21}, "H1": {"Vzz_1e21_V_per_m2": 2.9, "asymmetry": 0.06, "isotope": "2H", "quadrupole_coupling_size_MHz": 0.2, "highest_NQR_line_MHz": 0.153}, "H2": {"Vzz_1e21_V_per_m2": 2.83, "asymmetry": 0.03, "isotope": "2H", "quadrupole_coupling_size_MHz": 0.195, "highest_NQR_line_MHz": 0.148}, "H3": {"Vzz_1e21_V_per_m2": 2.89, "asymmetry": 0.06, "isotope": "2H", "quadrupole_coupling_size_MHz": 0.2, "highest_NQR_line_MHz": 0.153}, "H4": {"Vzz_1e21_V_per_m2": 2.64, "asymmetry": 0.04, "isotope": "2H", "quadrupole_coupling_size_MHz": 0.183, "highest_NQR_line_MHz": 0.139}, "H5": {"Vzz_1e21_V_per_m2": 2.87, "asymmetry": 0.02, "isotope": "2H", "quadrupole_coupling_size_MHz": 0.198, "highest_NQR_line_MHz": 0.15}, "H6": {"Vzz_1e21_V_per_m2": 2.67, "asymmetry": 0.03, "isotope": "2H", "quadrupole_coupling_size_MHz": 0.185, "highest_NQR_line_MHz": 0.14}, "H7": {"Vzz_1e21_V_per_m2": 2.8, "asymmetry": 0.03, "isotope": "2H", "quadrupole_coupling_size_MHz": 0.193, "highest_NQR_line_MHz": 0.146}, "H8": {"Vzz_1e21_V_per_m2": 2.99, "asymmetry": 0.2, "isotope": "2H", "quadrupole_coupling_size_MHz": 0.207, "highest_NQR_line_MHz": 0.165}, "H9": {"Vzz_1e21_V_per_m2": 2.89, "asymmetry": 0.06, "isotope": "2H", "quadrupole_coupling_size_MHz": 0.2, "highest_NQR_line_MHz": 0.153}, "H10": {"Vzz_1e21_V_per_m2": 2.93, "asymmetry": 0.07, "isotope": "2H", "quadrupole_coupling_size_MHz": 0.202, "highest_NQR_line_MHz": 0.155}, "H11": {"Vzz_1e21_V_per_m2": 2.7, "asymmetry": 0.05, "isotope": "2H", "quadrupole_coupling_size_MHz": 0.187, "highest_NQR_line_MHz": 0.143}, "H12": {"Vzz_1e21_V_per_m2": 2.53, "asymmetry": 0.05, "isotope": "2H", "quadrupole_coupling_size_MHz": 0.175, "highest_NQR_line_MHz": 0.133}, "H13": {"Vzz_1e21_V_per_m2": 2.62, "asymmetry": 0.08, "isotope": "2H", "quadrupole_coupling_size_MHz": 0.181, "highest_NQR_line_MHz": 0.139}, "H14": {"Vzz_1e21_V_per_m2": 2.71, "asymmetry": 0.03, "isotope": "2H", "quadrupole_coupling_size_MHz": 0.187, "highest_NQR_line_MHz": 0.142}, "H15": {"Vzz_1e21_V_per_m2": 2.85, "asymmetry": 0.07, "isotope": "2H", "quadrupole_coupling_size_MHz": 0.197, "highest_NQR_line_MHz": 0.151}, "H16": {"Vzz_1e21_V_per_m2": 3.52, "asymmetry": 0.16, "isotope": "2H", "quadrupole_coupling_size_MHz": 0.244, "highest_NQR_line_MHz": 0.192}, "O1": {"Vzz_1e21_V_per_m2": -18.4, "asymmetry": 0.88, "isotope": "17O", "quadrupole_coupling_size_MHz": 11.4, "highest_NQR_line_MHz": 3.07}, "O2": {"Vzz_1e21_V_per_m2": -12.2, "asymmetry": 0.85, "isotope": "17O", "quadrupole_coupling_size_MHz": 7.53, "highest_NQR_line_MHz": 2.04}, "O3": {"Vzz_1e21_V_per_m2": -23.8, "asymmetry": 0.94, "isotope": "17O", "quadrupole_coupling_size_MHz": 14.7, "highest_NQR_line_MHz": 3.93}, "N1": {"Vzz_1e21_V_per_m2": -14.1, "asymmetry": 0.66, "Vzz_axis": "at 74° to its shortest bond (to C)", "isotope": "14N", "quadrupole_coupling_size_MHz": 6.95, "highest_NQR_line_MHz": 6.36}, "N2": {"Vzz_1e21_V_per_m2": -7.38, "asymmetry": 0.36, "Vzz_axis": "at 88° to the line to its nearest atom, an H", "isotope": "14N", "quadrupole_coupling_size_MHz": 3.65, "highest_NQR_line_MHz": 3.07}}}, "ground_state": {"method": "r²SCAN+rVV10", "program": "dft", "energy_above_hull_meV_per_atom": 212, "magnetic_order": "none"}, "notes_on_the_results": {"notes": ["By Löwdin's projections, N1's p orbital along the axis of Vzz holds 1.67 electrons, and the two across it 1.05 each on average; N2's p orbital along the axis of Vzz holds 1.67 electrons, and the two across it 1.30 each on average. These counts move charge from anions to cations, so they compare only between sites with like neighbours, and to about 0.03 electron. In our tests such counts followed large changes of a gradient, but not always those of about 10%.", "Where the asymmetry is near 1, Vzz's sign and axis say little.", "The remaining notes are on the crystal's structure and ground state.", "Its volume ends 8% smaller than in the measured structure from which it began. The calculation leaves out thermal and zero-point expansion."]}, "run_times": {"this_property": ["r²SCAN+rVV10 single point with electric field gradients (66 atoms, 80 k-points): 44 s on 16 vCPUs (Intel Xeon).", "r²SCAN+rVV10 single point (66 atoms, 80 k-points): 60 s on 16 vCPUs (Intel Xeon).", "Together these used 28 vCPU-minutes."]}}